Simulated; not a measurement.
{"formula": "Ba4CuZn4", "space_group": "P4_2/nmc", "property": "magnetic ground state among collinear orders", "method": {"name": "r²SCAN+rVV10", "program": "dft", "known_error": "On metals with no moment on V to Ni or in an f shell in our tests, it told rightly whether a magnet has a net moment or is an antiferromagnet in 4 of 7, gave moments to 7 of 18 that have no magnetic order, and made weak magnets' moments several times too large. Its competing phases and elements may have used any of our builds. Put on one zero, their energies agreed within 0.13 meV per atom in nine of ten, but about one magnetic run in fifty ended in another state."}, "structure": {"origin_choice": 2, "cell": {"a": 9.47, "c": 6.349}, "sites": [["Ba", "8g", 0.25, 0.0419, 0.0849], ["Cu", "2a", 0.75, 0.25, 0.75], ["Zn", "8g", 0.25, 0.6011, 0.6001]], "relaxed_in": "r²SCAN+rVV10", "starting_structure": "a calculated one from the Alexandria database"}, "values": {"magnetic_order": "none", "kind_of_order_is_decided_in_this_method": true, "net_moment_μB_per_formula_unit": 0.0}, "ground_state": {"method": "r²SCAN+rVV10", "program": "dft", "energy_above_hull_meV_per_atom": 90}, "notes_on_the_results": {"notes": ["No lower state came from starting with parallel spins. The first, coarse run had moments, which died in the relaxation."]}}